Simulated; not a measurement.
{"material": "amorphous Ta₀.₆Ge₀.₄O₂.₃ on Ge₇Sn", "family": "amorphous insulators on silicon, germanium and other cubic channels", "design": {"channel": "Ge7Sn", "host": "Ta", "guest": "Ge", "share": 0.4, "nitrogen": 0}, "what": "one periodic stack of amorphous Ta₀.₆Ge₀.₄O₂.₃ and Ge₇Sn(001), with two interfaces", "formula": "Sn12Ta24Ge92O108", "method": "A stack is periodic, with two abrupt interfaces on Ge₇Sn(001), and has no native oxide, interlayer, hydrogen or fixed charge. The insulator has just enough extra anions to take the electrons of the faces' cut bonds. The channel is an unstrained, ordered cell of eight atoms, and not a random alloy. The insulator was melted and quenched between the faces by the learned potential PET-MAD, with every mass set to 25 u, under restraints that keep the channel whole, its back bonds free of anions, the anions apart and the film unpolarised. Then r²SCAN relaxed it for up to about eight steps at one k-point, with the channel's inner planes held, and lined up the two sides by the potentials at their atoms. The insulator's edges are medians over 6 cells of the glass alone, which PET-MAD quenched and r²SCAN relaxed. They are from PBE0 with 1/ε∞ of exact exchange, in one snapshot of PET-MAD's zero-point and 300 K vibrations. The channel's edges are HSE06's at r²SCAN's lattice, with the valence edge raised as spin–orbit coupling raises r²SCAN's. The code is our DFT code, but for the channel's lattice and spin–orbit shift and the glass's ε∞, which are VASP's.", "check_against_measurements": {"summary": "This method failed its check, against internal photoemission from one group on 12 channels and photoemission from seven groups on silicon. Between channels, a change in the insulator's conduction edge over the channel's valence edge was 0.68 eV off (root mean square), where 0.5 was allowed and predicting no change gives 0.70. A change of insulator was 0.69 eV off for electrons, against 0.64, and 0.87 for holes, against 0.92. Without silica, both were about twice as far off as predicting no change. Against internal photoemission, the conduction edges of insulators other than silica lay 0.5 eV too low on silicon, on average, and 0.5 eV too high on germanium. Barriers for holes were 0.7 eV too high on average, and Al₂O₃'s and HfO₂'s on silicon 0.9 to 2.3 eV too high. Nine of the alloy channels weren't compared, SiGe among them. The channel's gap, which the barrier for electrons subtracts, is unchecked, as are the density, the permittivity and the bonds.", "properties": {}}, "caveats": ["The potential feels no long-range field, and it sets where the ions near the interface end up, and so the interface's dipole. Melting eight pairs again in r²SCAN moved their mean barriers by up to 0.7 eV, and the standard errors leave that out.", "A stack has a gap if r²SCAN gives it over 0.3 eV at its one k-point. The others are averaged in, and the mean is unsound if they are the majority.", "By our own rule, a cell is partly crystallised if its cations' strongest Bragg peak is over half a perfect crystal's. Glassy ones have 0.15 to 0.4 of it, and some lie between.", "The hybrid's gaps of these glasses can miss those of real films by about 2 eV either way. Silica's is 9.9 eV against a measured 8.9 (Afanas'ev and Stesmans, 2000)."], "caution": "Some of these results are doubtful; see the notes after them.", "this_stack": {"electron_barrier_ev": 2.061, "hole_barrier_ev": 4.178, "r2scan_gap_at_one_k_point_ev": 0.413}, "mean_of_all_stacks": {"electron_barrier_ev": 2.188, "hole_barrier_ev": 4.051, "percent_with_a_gap": 90.0}, "partly_crystallised": false, "strongest_bragg_peak_of_the_cations": 0.228, "mean_atom_of_the_channel_faces": {"bonds_to_insulator_anions": 2.125, "bonds_to_insulator_cations": 0.0, "bonds_along_the_face": 0.0, "share_with_under_four_bonds": 0.0}, "largest_force_left_ev_angstrom": 0.099, "quench_ps": 14.4, "structure_from_learned_potential": {"lattice_angstrom": [[11.592, 0.0, 0.0], [0.0, 11.592, 0.0], [0.0, 0.0, 34.973]], "sites_fractional": [["Ge", 0.0165, 0.9969, 0.4309], ["Ge", 0.2871, 0.3047, 0.415], ["Ge", 0.9924, 0.4804, 0.4104], ["Ge", 0.2617, 0.7622, 0.4217], ["Ge", 0.4666, 0.9574, 0.4123], ["Ge", 0.7773, 0.285, 0.412], ["Ge", 0.5102, 0.4933, 0.4327], ["Ge", 0.7024, 0.7305, 0.4209], ["Ge", 0.1368, 0.3839, 0.3704], ["Sn", 0.3692, 0.1284, 0.3759], ["Ge", 0.1258, 0.8746, 0.3794], ["Sn", 0.3856, 0.6126, 0.3791], ["Ge", 0.6211, 0.3898, 0.3753], ["Sn", 0.8876, 0.118, 0.3789], ["Ge", 0.6188, 0.8669, 0.3728], ["Sn", 0.8663, 0.6357, 0.3772], ["Ge", 0.0083, 0.2513, 0.3328], ["Ge", 0.2418, 0.9961, 0.3332], ["Ge", 0.0039, 0.758, 0.3343], ["Ge", 0.2528, 0.5056, 0.3299], ["Ge", 0.507, 0.2552, 0.3335], ["Ge", 0.7479, 0.9962, 0.3342], ["Ge", 0.4984, 0.7472, 0.3315], ["Ge", 0.7465, 0.5007, 0.3319], ["Ge", 0.125, 0.125, 0.2914], ["Ge", 0.375, 0.375, 0.2914], ["Ge", 0.125, 0.625, 0.2914], ["Ge", 0.375, 0.875, 0.2914], ["Ge", 0.625, 0.125, 0.2914], ["Ge", 0.875, 0.375, 0.2914], ["Ge", 0.625, 0.625, 0.2914], ["Ge", 0.875, 0.875, 0.2914], ["Ge", 0.0041, 0.9959, 0.2513], ["Ge", 0.2459, 0.2541, 0.2513], ["Ge", 0.0041, 0.4959, 0.2513], ["Ge", 0.2459, 0.7541, 0.2513], ["Ge", 0.5041, 0.9959, 0.2513], ["Ge", 0.7459, 0.2541, 0.2513], ["Ge", 0.5041, 0.4959, 0.2513], ["Ge", 0.7459, 0.7541, 0.2513], ["Ge", 0.125, 0.375, 0.2085], ["Sn", 0.375, 0.125, 0.2085], ["Ge", 0.125, 0.875, 0.2085], ["Sn", 0.375, 0.625, 0.2085], ["Ge", 0.625, 0.375, 0.2085], ["Sn", 0.875, 0.125, 0.2085], ["Ge", 0.625, 0.875, 0.2085], ["Sn", 0.875, 0.625, 0.2085], ["Ge", 0.0041, 0.2541, 0.1657], ["Ge", 0.2459, 0.9959, 0.1657], ["Ge", 0.0041, 0.7541, 0.1657], ["Ge", 0.2459, 0.4959, 0.1657], ["Ge", 0.5041, 0.2541, 0.1657], ["Ge", 0.7459, 0.9959, 0.1657], ["Ge", 0.5041, 0.7541, 0.1657], ["Ge", 0.7459, 0.4959, 0.1657], ["Ge", 0.125, 0.125, 0.1257], ["Ge", 0.375, 0.375, 0.1257], ["Ge", 0.125, 0.625, 0.1257], ["Ge", 0.375, 0.875, 0.1257], ["Ge", 0.625, 0.125, 0.1257], ["Ge", 0.875, 0.375, 0.1257], ["Ge", 0.625, 0.625, 0.1257], ["Ge", 0.875, 0.875, 0.1257], ["Ge", 0.9947, 0.0058, 0.0848], ["Ge", 0.2551, 0.2397, 0.0826], ["Ge", 0.0109, 0.4931, 0.0874], ["Ge", 0.2435, 0.7584, 0.085], ["Ge", 0.5088, 0.992, 0.0831], ["Ge", 0.742, 0.2505, 0.0851], ["Ge", 0.4948, 0.504, 0.0872], ["Ge", 0.7556, 0.7487, 0.0885], ["Ge", 0.1206, 0.3675, 0.0451], ["Sn", 0.3903, 0.1121, 0.0323], ["Ge", 0.1168, 0.8811, 0.0459], ["Sn", 0.3733, 0.6329, 0.041], ["Ge", 0.6114, 0.3748, 0.0486], ["Sn", 0.8642, 0.128, 0.0371], ["Ge", 0.6422, 0.8621, 0.045], ["Sn", 0.891, 0.629, 0.0458], ["Ge", 0.952, 0.3096, 0.0028], ["Ge", 0.2251, 0.9945, 0.9999], ["Ge", 0.9946, 0.7752, 0.0005], ["Ge", 0.2535, 0.4787, 0.0046], ["Ge", 0.4791, 0.2956, 0.9988], ["Ge", 0.7722, 0.9579, 0.9961], ["Ge", 0.5596, 0.7034, 0.0052], ["Ge", 0.7432, 0.4961, 0.0148], ["O", 0.9283, 0.0595, 0.5807], ["O", 0.7954, 0.8423, 0.8553], ["O", 0.7135, 0.0174, 0.5051], ["O", 0.0345, 0.8364, 0.5818], ["Ta", 0.5701, 0.1743, 0.8271], ["Ge", 0.2718, 0.4915, 0.6428], ["O", 0.5639, 0.5614, 0.8343], ["O", 0.6741, 0.0974, 0.5852], ["O", 0.2405, 0.2318, 0.5468], ["O", 0.0562, 0.5356, 0.4527], ["O", 0.5344, 0.3371, 0.8187], ["Ta", 0.4024, 0.5906, 0.5209], ["O", 0.9804, 0.9445, 0.6503], ["Ta", 0.1066, 0.6142, 0.4965], ["O", 0.2781, 0.2956, 0.8356], ["O", 0.7162, 0.7856, 0.4693], ["Ta", 0.6474, 0.3967, 0.6705], ["O", 0.4225, 0.1114, 0.8192], ["O", 0.4031, 0.3809, 0.8979], ["Ge", 0.5393, 0.3313, 0.9093], ["O", 0.8276, 0.1101, 0.7268], ["O", 0.0022, 0.2817, 0.9561], ["O", 0.8416, 0.4078, 0.9881], ["O", 0.4303, 0.9294, 0.9068], ["O", 0.9146, 0.5331, 0.7415], ["O", 0.413, 0.3641, 0.4339], ["Ta", 0.898, 0.7117, 0.857], ["O", 0.1702, 0.0705, 0.8273], ["Ge", 0.3449, 0.7748, 0.6344], ["Ge", 0.8931, 0.9915, 0.7486], ["Ta", 0.6293, 0.8039, 0.6349], ["Ge", 0.797, 0.8943, 0.4897], ["O", 0.1483, 0.445, 0.6193], ["O", 0.5733, 0.2169, 0.5102], ["O", 0.8135, 0.223, 0.535], ["O", 0.3627, 0.3991, 0.6166], ["O", 0.49, 0.0114, 0.9879], ["O", 0.9728, 0.612, 0.5977], ["O", 0.0017, 0.0626, 0.9052], ["O", 0.034, 0.039, 0.7581], ["Ta", 0.1416, 0.6292, 0.9221], ["Ge", 0.6803, 0.5231, 0.8654], ["O", 0.6008, 0.8277, 0.5809], ["O", 0.9179, 0.0493, 0.836], ["O", 0.5435, 0.0129, 0.4529], ["O", 0.6537, 0.5936, 0.9878], ["O", 0.1936, 0.9691, 0.894], ["O", 0.9169, 0.876, 0.7188], ["O", 0.769, 0.6357, 0.8807], ["O", 0.1184, 0.0535, 0.4661], ["O", 0.6805, 0.4994, 0.7676], ["O", 0.6602, 0.184, 0.7812], ["O", 0.0384, 0.2196, 0.5148], ["Ta", 0.832, 0.4798, 0.7859], ["Ta", 0.9577, 0.3526, 0.5314], ["O", 0.0686, 0.4642, 0.5237], ["Ge", 0.2523, 0.0193, 0.6453], ["Ta", 0.3602, 0.3145, 0.5698], ["Ge", 0.408, 0.4659, 0.719], ["O", 0.6994, 0.9711, 0.9502], ["O", 0.942, 0.3729, 0.5848], ["O", 0.3529, 0.83, 0.5879], ["Ta", 0.0586, 0.9952, 0.859], ["Ge", 0.8881, 0.541, 0.6927], ["Ta", 0.7909, 0.074, 0.5519], ["O", 0.0219, 0.8397, 0.8518], ["Ge", 0.2874, 0.8823, 0.9177], ["O", 0.9517, 0.4424, 0.6618], ["O", 0.7732, 0.4417, 0.8361], ["O", 0.1921, 0.0912, 0.6841], ["O", 0.4304, 0.5687, 0.7572], ["O", 0.9016, 0.3683, 0.4264], ["Ta", 0.5426, 0.1163, 0.6227], ["Ta", 0.5025, 0.0796, 0.4991], ["O", 0.2036, 0.2876, 0.4594], ["O", 0.8395, 0.878, 0.5383], ["O", 0.8218, 0.8041, 0.6146], ["O", 0.4733, 0.2089, 0.5791], ["O", 0.5551, 0.2744, 0.9556], ["O", 0.2507, 0.2395, 0.9298], ["Ta", 0.6893, 0.3391, 0.4995], ["O", 0.2786, 0.4658, 0.6929], ["Ta", 0.6563, 0.5443, 0.5811], ["Ge", 0.4712, 0.84, 0.5568], ["O", 0.6629, 0.0421, 0.841], ["O", 0.0537, 0.2687, 0.723], ["Ta", 0.8839, 0.8224, 0.6693], ["O", 0.4808, 0.7746, 0.6555], ["Ge", 0.7898, 0.9709, 0.8297], ["O", 0.0054, 0.644, 0.8921], ["O", 0.2569, 0.1809, 0.7637], ["O", 0.2444, 0.6066, 0.5289], ["Ta", 0.5321, 0.4719, 0.7884], ["Ta", 0.1311, 0.1437, 0.7309], ["Ge", 0.7651, 0.2289, 0.7486], ["O", 0.7106, 0.3093, 0.7115], ["O", 0.6102, 0.4388, 0.4684], ["O", 0.7254, 0.8207, 0.6802], ["O", 0.9887, 0.6939, 0.5201], ["O", 0.3717, 0.3978, 0.9865], ["O", 0.3858, 0.0817, 0.6363], ["O", 0.1296, 0.0822, 0.9739], ["O", 0.4195, 0.5641, 0.47], ["O", 0.1861, 0.7251, 0.4649], ["O", 0.4436, 0.7523, 0.5181], ["Ta", 0.9053, 0.7371, 0.569], ["Ta", 0.2444, 0.3456, 0.8862], ["O", 0.5857, 0.2367, 0.6533], ["O", 0.0955, 0.2674, 0.8829], ["O", 0.6527, 0.415, 0.547], ["O", 0.7983, 0.9322, 0.7816], ["O", 0.9185, 0.9228, 0.4619], ["O", 0.069, 0.7274, 0.9599], ["O", 0.2568, 0.8728, 0.6589], ["Ge", 0.0019, 0.4754, 0.616], ["O", 0.5772, 0.214, 0.8802], ["O", 0.3638, 0.8695, 0.4371], ["O", 0.5076, 0.5905, 0.5654], ["O", 0.162, 0.0401, 0.6057], ["O", 0.7724, 0.6345, 0.5586], ["O", 0.7409, 0.5233, 0.6875], ["O", 0.8563, 0.3225, 0.7754], ["O", 0.8866, 0.867, 0.9812], ["O", 0.6884, 0.4244, 0.6197], ["O", 0.8406, 0.4168, 0.5023], ["O", 0.3478, 0.1165, 0.4911], ["Ge", 0.0286, 0.9703, 0.6036], ["O", 0.2837, 0.6384, 0.6347], ["O", 0.8996, 0.6202, 0.8134], ["O", 0.5088, 0.4725, 0.681], ["O", 0.258, 0.7347, 0.9082], ["O", 0.1819, 0.5295, 0.9636], ["O", 0.2841, 0.8889, 0.968], ["Ta", 0.1865, 0.1743, 0.4949], ["Ge", 0.2802, 0.1632, 0.8121], ["O", 0.462, 0.3602, 0.7499], ["O", 0.4001, 0.4193, 0.5334], ["O", 0.1887, 0.4975, 0.8903], ["O", 0.5983, 0.9768, 0.6416], ["O", 0.5883, 0.6344, 0.4258], ["O", 0.9424, 0.6744, 0.6765], ["O", 0.649, 0.6443, 0.626], ["Ta", 0.0942, 0.1781, 0.9296], ["O", 0.4806, 0.9842, 0.5416], ["Ta", 0.5405, 0.9318, 0.9475], ["O", 0.7358, 0.2383, 0.4576], ["O", 0.6368, 0.4465, 0.9056], ["O", 0.5367, 0.7776, 0.9608]]}, "structure_after_r2scan": {"lattice_angstrom": [[11.592, 0.0, 0.0], [0.0, 11.592, 0.0], [0.0, 0.0, 34.973]], "sites_fractional": [["Ge", 0.0183, 0.9875, 0.4239], ["Ge", 0.2824, 0.3019, 0.4102], ["Ge", 0.9954, 0.4779, 0.4058], ["Ge", 0.2581, 0.7671, 0.4171], ["Ge", 0.4712, 0.961, 0.4171], ["Ge", 0.7824, 0.285, 0.4077], ["Ge", 0.507, 0.494, 0.4237], ["Ge", 0.7035, 0.7294, 0.4164], ["Ge", 0.1361, 0.3818, 0.3667], ["Sn", 0.3758, 0.1253, 0.3771], ["Ge", 0.129, 0.8762, 0.3752], ["Sn", 0.3778, 0.6162, 0.378], ["Ge", 0.6275, 0.3888, 0.3732], ["Sn", 0.8837, 0.1132, 0.3775], ["Ge", 0.6166, 0.8704, 0.3735], ["Sn", 0.8685, 0.6342, 0.3757], ["Ge", 0.0065, 0.2476, 0.3316], ["Ge", 0.247, 0.9991, 0.332], ["Ge", 0.004, 0.7574, 0.3326], ["Ge", 0.2532, 0.5062, 0.3283], ["Ge", 0.5092, 0.2553, 0.3329], ["Ge", 0.7452, 0.9939, 0.3327], ["Ge", 0.4969, 0.7489, 0.3315], ["Ge", 0.7485, 0.5009, 0.3302], ["Ge", 0.125, 0.125, 0.2914], ["Ge", 0.375, 0.375, 0.2914], ["Ge", 0.125, 0.625, 0.2914], ["Ge", 0.375, 0.875, 0.2914], ["Ge", 0.625, 0.125, 0.2914], ["Ge", 0.875, 0.375, 0.2914], ["Ge", 0.625, 0.625, 0.2914], ["Ge", 0.875, 0.875, 0.2914], ["Ge", 0.0041, 0.9959, 0.2513], ["Ge", 0.2459, 0.2541, 0.2513], ["Ge", 0.0041, 0.4959, 0.2513], ["Ge", 0.2459, 0.7541, 0.2513], ["Ge", 0.5041, 0.9959, 0.2513], ["Ge", 0.7459, 0.2541, 0.2513], ["Ge", 0.5041, 0.4959, 0.2513], ["Ge", 0.7459, 0.7541, 0.2513], ["Ge", 0.125, 0.375, 0.2085], ["Sn", 0.375, 0.125, 0.2085], ["Ge", 0.125, 0.875, 0.2085], ["Sn", 0.375, 0.625, 0.2085], ["Ge", 0.625, 0.375, 0.2085], ["Sn", 0.875, 0.125, 0.2085], ["Ge", 0.625, 0.875, 0.2085], ["Sn", 0.875, 0.625, 0.2085], ["Ge", 0.0041, 0.2541, 0.1657], ["Ge", 0.2459, 0.9959, 0.1657], ["Ge", 0.0041, 0.7541, 0.1657], ["Ge", 0.2459, 0.4959, 0.1657], ["Ge", 0.5041, 0.2541, 0.1657], ["Ge", 0.7459, 0.9959, 0.1657], ["Ge", 0.5041, 0.7541, 0.1657], ["Ge", 0.7459, 0.4959, 0.1657], ["Ge", 0.125, 0.125, 0.1257], ["Ge", 0.375, 0.375, 0.1257], ["Ge", 0.125, 0.625, 0.1257], ["Ge", 0.375, 0.875, 0.1257], ["Ge", 0.625, 0.125, 0.1257], ["Ge", 0.875, 0.375, 0.1257], ["Ge", 0.625, 0.625, 0.1257], ["Ge", 0.875, 0.875, 0.1257], ["Ge", 0.9961, 0.0039, 0.0846], ["Ge", 0.2517, 0.2406, 0.0831], ["Ge", 0.0107, 0.4936, 0.0871], ["Ge", 0.245, 0.757, 0.0849], ["Ge", 0.5078, 0.9923, 0.0826], ["Ge", 0.7412, 0.2492, 0.0851], ["Ge", 0.4947, 0.5024, 0.0867], ["Ge", 0.7554, 0.7498, 0.0881], ["Ge", 0.1176, 0.3653, 0.0442], ["Sn", 0.3832, 0.1134, 0.0335], ["Ge", 0.1175, 0.8785, 0.0452], ["Sn", 0.3713, 0.6296, 0.0393], ["Ge", 0.6108, 0.3727, 0.0477], ["Sn", 0.8626, 0.1246, 0.0365], ["Ge", 0.6407, 0.8607, 0.0438], ["Sn", 0.8882, 0.6273, 0.0452], ["Ge", 0.947, 0.3066, 0.0018], ["Ge", 0.2256, 0.9914, 0.999], ["Ge", 0.9945, 0.771, 0.0003], ["Ge", 0.2541, 0.4705, 0.004], ["Ge", 0.4781, 0.2894, 0.9986], ["Ge", 0.7736, 0.9529, 0.9951], ["Ge", 0.5592, 0.7011, 0.0044], ["Ge", 0.7416, 0.4951, 0.0139], ["O", 0.9231, 0.0564, 0.5741], ["O", 0.793, 0.8194, 0.8521], ["O", 0.7804, 0.0248, 0.493], ["O", 0.025, 0.8326, 0.5794], ["Ta", 0.5705, 0.153, 0.8253], ["Ge", 0.2751, 0.4709, 0.6406], ["O", 0.564, 0.5417, 0.8329], ["O", 0.6577, 0.0835, 0.5681], ["O", 0.2074, 0.2425, 0.543], ["O", 0.0641, 0.5336, 0.4474], ["O", 0.5493, 0.3166, 0.8138], ["Ta", 0.3996, 0.5869, 0.5159], ["O", 0.9596, 0.9422, 0.6466], ["Ta", 0.1064, 0.6159, 0.491], ["O", 0.2799, 0.2832, 0.8342], ["O", 0.7232, 0.7921, 0.4631], ["Ta", 0.6363, 0.361, 0.6642], ["O", 0.4215, 0.096, 0.8156], ["O", 0.4041, 0.3694, 0.8952], ["Ge", 0.5366, 0.3139, 0.9083], ["O", 0.83, 0.0898, 0.7233], ["O", 0.9909, 0.2719, 0.9544], ["O", 0.8383, 0.4053, 0.9865], ["O", 0.4306, 0.9181, 0.9054], ["O", 0.9082, 0.5186, 0.737], ["O", 0.4122, 0.3601, 0.426], ["Ta", 0.9008, 0.6916, 0.854], ["O", 0.1707, 0.0581, 0.8255], ["Ge", 0.3394, 0.7568, 0.6291], ["Ge", 0.8947, 0.9727, 0.7463], ["Ta", 0.6281, 0.7893, 0.6288], ["Ge", 0.8253, 0.88, 0.4838], ["O", 0.1566, 0.4312, 0.6121], ["O", 0.5725, 0.2153, 0.5025], ["O", 0.8033, 0.2406, 0.533], ["O", 0.3666, 0.3799, 0.6141], ["O", 0.4888, 0.0041, 0.985], ["O", 0.9858, 0.6076, 0.5942], ["O", 0.0169, 0.0487, 0.9026], ["O", 0.0372, 0.0179, 0.7541], ["Ta", 0.1411, 0.6174, 0.9229], ["Ge", 0.6828, 0.5009, 0.8632], ["O", 0.5981, 0.8049, 0.5747], ["O", 0.9194, 0.0312, 0.8354], ["O", 0.5225, 0.0069, 0.4639], ["O", 0.6501, 0.5898, 0.9861], ["O", 0.1965, 0.9254, 0.8872], ["O", 0.9135, 0.8569, 0.7159], ["O", 0.7719, 0.6128, 0.8775], ["O", 0.1124, 0.0616, 0.4578], ["O", 0.6776, 0.4853, 0.7641], ["O", 0.6596, 0.1531, 0.7784], ["O", 0.0137, 0.2229, 0.5053], ["Ta", 0.8293, 0.4615, 0.782], ["Ta", 0.9496, 0.3605, 0.5258], ["O", 0.0671, 0.4635, 0.5179], ["Ge", 0.2467, 0.0035, 0.6406], ["Ta", 0.337, 0.3095, 0.565], ["Ge", 0.4033, 0.4436, 0.7178], ["O", 0.7033, 0.9684, 0.949], ["O", 0.941, 0.3728, 0.5802], ["O", 0.3441, 0.7942, 0.5809], ["Ta", 0.0647, 0.9743, 0.8569], ["Ge", 0.8848, 0.5202, 0.688], ["Ta", 0.7957, 0.0866, 0.5425], ["O", 0.0174, 0.8213, 0.8463], ["Ge", 0.293, 0.8629, 0.9176], ["O", 0.9703, 0.4367, 0.6581], ["O", 0.7709, 0.4205, 0.8317], ["O", 0.2063, 0.0685, 0.6831], ["O", 0.4371, 0.5526, 0.7525], ["O", 0.9087, 0.3638, 0.4224], ["Ta", 0.5312, 0.0927, 0.6078], ["Ta", 0.4764, 0.0902, 0.5064], ["O", 0.1976, 0.2961, 0.4553], ["O", 0.8338, 0.8482, 0.5329], ["O", 0.8123, 0.7901, 0.6109], ["O", 0.4445, 0.1907, 0.5637], ["O", 0.5502, 0.2598, 0.9545], ["O", 0.2461, 0.2355, 0.9289], ["Ta", 0.684, 0.3423, 0.4926], ["O", 0.2756, 0.4425, 0.6904], ["Ta", 0.6473, 0.5315, 0.5778], ["Ge", 0.4659, 0.8255, 0.5526], ["O", 0.6654, 0.0232, 0.8401], ["O", 0.054, 0.2452, 0.7164], ["Ta", 0.8714, 0.8127, 0.666], ["O", 0.4759, 0.7731, 0.6487], ["Ge", 0.7931, 0.9519, 0.8288], ["O", 0.0068, 0.6318, 0.8906], ["O", 0.2519, 0.1713, 0.7624], ["O", 0.2417, 0.6081, 0.5233], ["Ta", 0.5318, 0.4568, 0.7869], ["Ta", 0.1342, 0.1248, 0.728], ["Ge", 0.7548, 0.203, 0.744], ["O", 0.6836, 0.2644, 0.7055], ["O", 0.6063, 0.4369, 0.4607], ["O", 0.7147, 0.8224, 0.6758], ["O", 0.9855, 0.6867, 0.5166], ["O", 0.3718, 0.3911, 0.9845], ["O", 0.3775, 0.0604, 0.6256], ["O", 0.1303, 0.0775, 0.9718], ["O", 0.4187, 0.5547, 0.4662], ["O", 0.1803, 0.7305, 0.4601], ["O", 0.4448, 0.7486, 0.5111], ["Ta", 0.9027, 0.7252, 0.565], ["Ta", 0.2429, 0.3382, 0.8847], ["O", 0.5767, 0.2134, 0.6385], ["O", 0.094, 0.2625, 0.8813], ["O", 0.6386, 0.4151, 0.5405], ["O", 0.8004, 0.9176, 0.78], ["O", 0.948, 0.885, 0.4548], ["O", 0.0685, 0.7173, 0.9595], ["O", 0.2454, 0.8552, 0.6507], ["Ge", 0.0099, 0.4693, 0.6111], ["O", 0.5679, 0.1964, 0.8779], ["O", 0.3575, 0.8729, 0.4342], ["O", 0.5007, 0.5862, 0.5616], ["O", 0.1469, 0.0365, 0.6045], ["O", 0.7756, 0.613, 0.559], ["O", 0.7442, 0.4741, 0.6818], ["O", 0.8446, 0.3058, 0.7673], ["O", 0.8893, 0.864, 0.9797], ["O", 0.6713, 0.4074, 0.6139], ["O", 0.8329, 0.4282, 0.4975], ["O", 0.327, 0.1238, 0.4925], ["Ge", 0.0143, 0.9659, 0.6009], ["O", 0.287, 0.6191, 0.6364], ["O", 0.9008, 0.5982, 0.8104], ["O", 0.5042, 0.4389, 0.6794], ["O", 0.2681, 0.7127, 0.9119], ["O", 0.175, 0.5103, 0.9622], ["O", 0.278, 0.8832, 0.9668], ["Ta", 0.1666, 0.1822, 0.4891], ["Ge", 0.28, 0.1516, 0.8105], ["O", 0.4463, 0.3415, 0.7514], ["O", 0.3811, 0.4153, 0.5303], ["O", 0.1907, 0.4901, 0.8878], ["O", 0.5967, 0.9659, 0.6294], ["O", 0.588, 0.6374, 0.4232], ["O", 0.9172, 0.6597, 0.6719], ["O", 0.6417, 0.6291, 0.6248], ["Ta", 0.0901, 0.1741, 0.9288], ["O", 0.4658, 0.9769, 0.5472], ["Ta", 0.5441, 0.927, 0.9458], ["O", 0.7414, 0.2403, 0.4539], ["O", 0.6409, 0.4221, 0.9027], ["O", 0.5364, 0.7731, 0.9596]]}, "definitions": "The barrier for holes is the channel's valence edge less the insulator's, and that for electrons is the insulator's conduction edge less the channel's. By our own rule, the glass's valence edge passes over one filled level for every 20 anions, which in oxides usually puts it 0.2 to 0.7 eV under the highest, and with nitrogen can put it further. Its conduction edge passes over up to as many empty levels that are spread over fewer than ten atoms.", "notes_on_the_results": {"caveats": ["The channel has next to no gap in this calculation, and any that the real one has would lower the barrier for electrons."]}, "run_times": ["r²SCAN and HSE06 on the channel's crystal in our DFT code (8 atoms): 55 s on 16 vCPUs (Intel Xeon).", "melt, quench and vibrations of the glass with PET-MAD, 6 runs (99 atoms): 1,919 to 2,270 s each on 4 vCPUs (AMD EPYC).", "r²SCAN relaxation of the glass in our DFT code, 6 runs (99 atoms): 188 to 647 s each on 16 vCPUs (AMD EPYC, Intel Xeon).", "levels of the glass in our DFT code, once with HSE06 and twice with dielectric-dependent PBE0, 6 runs (99 atoms): 262 to 554 s each on 16 vCPUs (AMD EPYC, Intel Xeon).", "melt and quench of the insulator on the channel with PET-MAD, 10 runs (236 atoms): 943 to 2,029 s each on 16 vCPUs (AMD EPYC).", "r²SCAN relaxation of the stack in our DFT code, 10 runs (236 atoms): 318 to 1,312 s each on 16 vCPUs (AMD EPYC, Intel Xeon)."]}